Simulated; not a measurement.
{"formula": "Li2TlLaBr6", "space_group": "R3", "property": "band gap", "method": {"name": "HSE06, without phonons or spin–orbit coupling, but for the values that name the coupling", "program": "dft", "known_error": "In our tests on ten halides of Tl or Pb, HSE06 without spin–orbit coupling missed the measured gap by 0.3 eV on average, either way."}, "notes": ["HSE06's band edges were sought on its k-mesh, at points where the ground state's bands lie at or near their edges, and where its own levels pointed to a narrower gap. So a place that symmetry doesn't fix is usually taken from those bands, and is only rough.", "The change that spin–orbit coupling makes to the gap is from HSE06 made self-consistent with it.", "In our tests on five halides of Tl or Pb, HSE06's gap with the coupling was 0.4 to 1.0 eV narrower than the measured one.", "Coordinates of k are in the reciprocal axes of the conventional cell."], "values": {"band_gap_eV": 4.6, "gap_type": "indirect", "valence_top_at": "near k = (0.13, 0.03, 1.49)", "conduction_bottom_at": "zone-boundary point k = (0, 0.5, 1)", "least_direct_gap_eV": 4.71, "least_direct_gap_at": "near k = (0.21, −0.2, 1.39)", "band_gap_with_spin_orbit_eV": 4.38, "gap_type_with_spin_orbit": "indirect, but nearly direct", "least_direct_gap_with_spin_orbit_eV": 4.4}, "structure": {"cell": {"a": 7.306, "c": 19.002}, "sites": [["Li", "3a", 0, 0, 0], ["Li", "3a", 0, 0, 0.4924], ["Tl", "3a", 0, 0, 0.2197], ["La", "3a", 0, 0, 0.6939], ["Br", "9b", 0.004, 0.574, 0.2533], ["Br", "9b", 0.0425, 0.332, 0.0851]], "relaxed_in": "r²SCAN+rVV10", "starting_structure": "a calculated one from the Alexandria database"}, "ground_state": {"method": "r²SCAN+rVV10", "program": "dft", "energy_above_hull_meV_per_atom": 69, "band_gap_eV": 3.53, "band_gap_with_spin_orbit_eV": 3.41, "magnetic_order": "none"}, "run_times": {"this_property": ["HSE06 single point with band energies, 2 runs (10 atoms, 16 k-points, bands at 4 k-points): 17 to 21 s each on 16 vCPUs (Intel Xeon).", "HSE06+SOC single point with band energies (10 atoms, 16 k-points, bands at 4 k-points): 1.9 min on 16 vCPUs (Intel Xeon).", "Together these used 41 vCPU-minutes."]}}